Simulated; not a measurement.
{"formula": "Dy", "space_group": "P6_3/mmc", "property": "sound speeds, the Debye temperature, and rough estimates of the thermal conductivity", "method": {"name": "Christoffel's equation for sound, starting from the crystal as relaxed in BLYP", "program": "dft", "run_in": "BLYP", "by_quantity": ["Debye temperature, longitudinal speed of sound, transverse speed of sound: BLYP, from the elastic constants"], "in_general": "The elastic constants, from strained cells in the ground state's own method, give the speeds and the Debye temperature. Cahill's model gives the conductivity of a glass, and Slack's formula a rough one for the crystal, with no scattering calculated and the anharmonicity guessed from Poisson's ratio. In our test on 51 measured crystals, with r²SCAN's elastic constants, Slack's was typically off by a factor of 2.6, either way. The ground state's own program gives the stresses. Our own scripts fit the elastic constants to them, and apply the published formulas.", "caveats": ["Our PAW files hold the 4f electrons of Dy in the core, as those of a trivalent ion, so its 4f moments and levels are left out unless a method treats that shell by name."]}, "values": {"longitudinal_sound_speed_of_a_polycrystal_in_km/s": 2.89, "shear_sound_speed_of_a_polycrystal_in_km/s": 1.66, "Debye_mean_of_the_sound_speeds_in_km/s": 1.84, "highest_sound_speed_in_any_direction_in_km/s": 3.06, "lowest_sound_speed_in_any_direction_in_km/s": 1.64, "acoustic_impedance_of_a_polycrystal_in_MRayl": 23.8, "Debye_temperature_from_the_elastic_constants_in_K": 171, "least_lattice_thermal_conductivity_at_300_K_by_Cahill's_model_in_W/(m_K)": 0.33, "lattice_thermal_conductivity_at_300_K_by_Slack's_formula_in_W/(m_K)": null}, "structure": {"cell": {"a": 3.654, "c": 5.685}, "sites": [["Dy", "2c", "1/3", "2/3", 0.25]], "relaxed_in": "BLYP", "starting_structure": "a measured one from the Crystallography Open Database"}, "notes_on_the_results": {"notes": ["Sound, from the elastic constants by the DFT code's BLYP: in a polycrystal 2.89 km/s lengthwise and 1.66 in shear, from a bulk modulus of 38.6 GPa, a shear modulus of 22.6 GPa and a density of 8.21 g/cm³. Its acoustic impedance is 23.8 MRayl.", "The three waves' speeds in km/s are 2.81, 1.66 and 1.66 along a; 3.06, 1.66 and 1.66 along c. Over all directions they range from 1.64 to 3.06.", "Debye temperature: 171 K, from a mean speed of 1.84 km/s, which is over the single crystal's directions and weights the slowest waves most.", "Cahill's model gives 0.33 W/(m K) at 300 K for the conductivity that its lattice would have as a glass, which is roughly the least that it could have.", "In BLYP it is a metal, whose electrons carry and scatter heat, so Slack's estimate is left out."]}, "run_times": {"this_calculation": ["BLYP relaxation in a fixed cell for the elastic constants, 2 runs (2 atoms, 7,260 k-points, 1 step): 3 to 5 s each on 4 vCPUs (AMD EPYC).", "BLYP relaxation in a fixed cell for the elastic constants, 2 runs (2 atoms, 7,260 k-points, 3 steps): 12 to 13 s each on 16 vCPUs (AMD EPYC).", "Together these used 7.2 vCPU-minutes."]}}